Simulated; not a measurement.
{"formula": "WRu4Al3", "space_group": "I4/mmm", "property": "optical response and colour of a metal", "method": {"name": "r²SCAN", "program": "dft", "known_error": "In our tests on 21 metals, its reflectance near 633 nm missed the measured one by 4 percentage points in the median, but by 19 to 28 in copper, TiN and AuAl₂, and in an earlier test by 38 in VN."}, "notes": ["The spectrum is that of independent particles, without local fields or spin–orbit coupling. The free electrons' damping isn't calculated, but taken as 0.1 eV. The transitions between bands are smeared by 0.1 eV, and their lifetimes, which would smooth peaks and dips, are left out.", "A reflectance is a flat surface's at normal incidence, and the colour is that of its mirror reflection in daylight. They and ε are means over polarisations. The film is free-standing and has that mean ε, and the sunlight is AM1.5G. The sphere is far smaller than the wavelength, and a value for a range is a mean over photon energy.", "The lowest plasmon is taken as the first energy at which ε₁ rises through zero with an ε₂ under 2, or under 5 if that zero is sharp."], "structure": {"cell": {"a": 4.262, "c": 12.036}, "sites": [["W", "2a", 0, 0, 0], ["Ru", "8g", 0, 0.5, 0.1256], ["Al", "2b", 0, 0, 0.5], ["Al", "4e", 0, 0, 0.2524]], "relaxed_in": "r²SCAN", "starting_structure": "a guess, made by putting other elements into another crystal's structure, and relaxing or resizing it with learned potentials"}, "values": {"unscreened_plasma_energy_of_free_electrons_eV": 4.04, "least_unscreened_plasma_energy_over_polarisations_eV": 3.45, "polarisation_of_plasmon_and_onset": "across c", "lowest_plasmon_eV": null, "interband_onset_eV": null, "reflectance_percent": {"450 nm": 53, "550 nm": 49, "633 nm": 51, "650 nm": 51}, "permittivity_at_633_nm": {"ε1": 19, "ε2": 22}, "interband_ε2": {"0.5 eV": 7.0, "0.75 eV": 7.0, "1 eV": 11, "1.25 eV": 13, "1.5 eV": 15, "2 eV": 23, "3 eV": 26, "5 eV": 10}, "colour_CIELAB": {"L*": 76, "a*": 3, "b*": -2, "C*": 4}, "sunlight_absorbed_by_an_opaque_piece_percent": 50, "daylight_through_a_10_nm_film_percent": 19, "width_of_hyperbolic_range_eV": 0.0, "absorption_of_a_small_sphere_in_water_um2_per_um3": {"400 to 700 nm": 7.0, "700 to 1350 nm": 3.5}, "mean_interband_ε2_from_800_to_2500_nm": 10}, "ground_state": {"method": "r²SCAN", "program": "dft", "energy_above_hull_meV_per_atom": 0, "magnetic_order": "none"}, "notes_on_the_results": {"notes": ["The free electrons' plasma energy is 4.04 eV (4.3 across c and 3.4 along c). The plasmon is given for light polarised across c, where the crystal conducts best. That polarisation's ε₁ first rises through zero at 0.85 eV, but with an ε₂ of 11 that is too damped to count as a plasmon. That polarisation has no plasmon up to 24 eV.", "Up to 8 eV, the mean ε₂ of the transitions between bands has local peaks of 23 at 2.1 eV and 27 at 3.2 eV. For light polarised across c, the ε₂ of the transitions between bands is already over 1 at 0.3 eV, the lowest energy that is looked at, so no onset is given.", "At 633 nm, depending on the polarisation, it reflects 50% across c and 53% along c, a contrast of 3 points.", "Between 0.5 and 5 eV, a small sphere of it in water absorbs with its most prominent peak at 0.81 eV, where its cross-section for each volume is 6.0 μm² per μm³ and ε is −2.7 + 11i for the polarisation that absorbs most. By 5 eV that cross-section has risen further, to 51. The sphere's plasmon needs ε₁ near −3.5 and a small ε₂.", "From 6.41 eV to 7.30 eV, ε₁ is negative for one polarisation and positive for another, and that is the widest of several such stretches. But to count as hyperbolic it has to be larger in size than ε₂ in both, and no such range is 0.05 eV wide. Within that stretch it comes nearest at 6.64 eV, where ε is −0.54 + 6.9i across c and 0.74 + 6.3i along c."]}, "run_times": {"this_property": ["r²SCAN single point with independent-particle optics (8 atoms, 576 k-points, 104 bands, k·p interpolation between the k-points): 63 s on 4 vCPUs (AMD EPYC)."]}}